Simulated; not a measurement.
{"formula": "LiCSO3F3", "space_group": "P2_1/c", "property": "band gap", "method": {"name": "HSE06, without phonons or spin–orbit coupling, but for the values that name the coupling", "program": "dft"}, "structure": {"cell": {"a": 9.801, "b": 4.977, "c": 9.484, "beta": 93}, "sites": [["Li", "4e", 0.1035, 0.1116, 0.0927], ["C", "4e", 0.3501, 0.722, 0.4109], ["S", "4e", 0.1843, 0.6038, 0.915], ["O", "4e", 0.091, 0.6815, 0.4542], ["O", "4e", 0.1554, -0.0049, 0.2735], ["O", "4e", 0.2063, 0.0993, 0.5227], ["F", "4e", 0.3403, 0.5159, 0.3221], ["F", "4e", 0.3838, 0.6316, 0.5408], ["F", "4e", 0.4457, 0.6102, 0.8703]], "relaxed_in": "r²SCAN+rVV10", "starting_structure": "a measured one from the Crystallography Open Database"}, "values": {"band_gap_eV": 8.66, "gap_type": "direct", "valence_top_at": "Γ", "conduction_bottom_at": "Γ", "least_direct_gap_eV": 8.66, "band_gap_with_spin_orbit_eV": 8.66}, "ground_state": {"method": "r²SCAN+rVV10", "program": "dft", "energy_above_hull_meV_per_atom": 135, "band_gap_eV": 7.37, "magnetic_order": "none"}, "notes_on_the_results": {"notes": ["Spin–orbit coupling doesn't change the gap in r²SCAN on this structure, and so is taken not to change HSE06's.", "The remaining notes are on the crystal's structure and ground state.", "Its volume ends 7% smaller than in the measured structure from which it began. The calculation leaves out thermal and zero-point expansion."], "on_the_method": {"known_error": "In our tests on 19 crystals other than halides to which it gave over 6 eV, HSE06 missed the measured gap, mostly an edge of absorption, by 0.65 eV on average, and was usually too narrow."}}, "run_times": {"this_property": ["HSE06 single point with band energies (36 atoms, 12 k-points, bands at 5 k-points): 28 s on 16 vCPUs (AMD EPYC).", "r²SCAN single point (36 atoms, 24 k-points): 13 s on 4 vCPUs (AMD EPYC).", "r²SCAN single point (36 atoms, 80 k-points): 12 s on 16 vCPUs (AMD EPYC).", "r²SCAN single point with band energies, 2 runs (36 atoms, 24 k-points): 10 s (bands at 23 k-points) and 27 s (bands at 72 k-points) on 16 vCPUs (AMD EPYC).", "r²SCAN+SOC single point with band energies (36 atoms, 24 k-points, with a search for the band edges over many further k-points): 24 s on 16 vCPUs (AMD EPYC).", "Together these used 28 vCPU-minutes.", "Of these, the runs added for a study of the band edges with spin–orbit coupling (methods run: r²SCAN, r²SCAN+SOC) used 20 vCPU-minutes.", "A calculation may also rest on runs that weren't added for it."]}}